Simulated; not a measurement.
{"material": "amorphous SiO₂/largely crystalline HfO₂ with an oxide layer of 75% Ta and 25% V", "family": "dipole layers between amorphous silica and largely crystalline hafnia", "design": {"dopant": "Ta", "codopant": "V", "share": 25}, "added_cations_1e14_per_cm2": {"Ta": 5.44, "V": 1.81}, "method": "Learned potentials made this structure. NEP89 quenched the two films, and PET-MAD relaxed them, and then, with every mass set to 25 u, melted the middle of the stack at 5000 K, held it at 3200 K for 4.5 ps, cooled it to 1400 K in 9 ps and then to 100 K, and relaxed it. r²SCAN at 500 eV (PAW, Γ point, dipole correction) then relaxed it for up to 12 steps, towards 0.12 eV/Å. Atoms tagged 0 stayed where the potentials put them, and those tagged 2 moved as one body. The undoped stacks' and crystalline oxides' values were calculated beforehand in the DFT code, with the same PAW files. A threshold shift is the vacuum step of a blank, which is the same stack with a layer of HfO₂, less this stack's.", "check_against_measurements": "This method missed its check: for six elements, differences between mean shifts were 0.32 V off, where 0.25 was allowed and predicting no change gives 0.44. That supports a large change's direction, and not its size. The other quantities are unchecked. No measured shift was compared for V.", "limits": "There is no silicon channel, gate metal or fixed charge, and the layer was put at the interface by hand. The potentials have no explicit long-range electrostatics. PET-MAD's energies favour large dipoles more than r²SCAN's do, so it probably exaggerates differences between layers. The slab's free faces can set its gap. The melt's height is fixed by an assumed volume for each oxide, which the added thickness mostly repeats.", "note": "This is one small glass. Its step scatters from glass to glass by 0.6 to 1.2 V, depending on the layer, so only the mean of many is a prediction. A state's shares are as the DFT code divides it among the atoms, and another division would give other shares.", "zero_of_the_shifts": "The blank only adds HfO₂ to HfO₂, which should shift nothing, yet its vacuum step lies 0.26 ± 0.05 V from that of the stack with no layer, for an unknown cause. So the zero of these shifts is unsure by about that much, and those from the blank were mostly more negative than the measured ones. This layer's mean shift is negative from the blank and positive from the stack with no layer, so the calculation doesn't show which way it moves a threshold.", "threshold_shift_of_all_cells_V": {"mean": -0.199, "standard_error": 0.051, "cells": 126, "mean_from_the_stack_with_no_layer": 0.058}, "r2SCAN": {"vacuum_step_hafnia_less_silica_eV": -1.309, "slab_gap_eV": 3.304, "highest_filled_state_shares": {"O": 0.95, "Si": 0.0, "Hf": 0.04, "Ta": 0.0, "V": 0.0}, "lowest_empty_state_shares": {"O": 0.29, "Si": 0.0, "Hf": 0.04, "Ta": 0.05, "V": 0.63}, "threshold_shift_V": 0.282, "largest_force_left_eV_per_angstrom": 0.109, "dopants": {"Ta": {"effective_coordination_number": 5.12, "oxygen_bond_angstrom": 1.936, "share_of_its_oxygens_on_Si": 0.27, "share_of_its_oxygens_on_Hf": 0.35}, "V": {"effective_coordination_number": 3.8, "oxygen_bond_angstrom": 1.704, "share_of_its_oxygens_on_Si": 0.0, "share_of_its_oxygens_on_Hf": 0.5}}, "Si_O_Si_bridges": 44, "oxygens_on_one_Si": 7, "O_O_bonds": 0}, "structure_from_the_learned_potentials": {"cell_angstrom": [10.5, 10.5, 30.0], "elements": "O Si O Si O O O O O O Si O Si O O O O Si O Si O O O Si O O Si O O O O Si Si Si O O Si O Si O O O O O O O Si Si Si O Si O Si Si O Si O O O O Si O Si Si O O O O O O Si O O Hf O O O O O O O Hf O O Hf O O Hf Hf Hf Hf O O O O O Hf O O O O O Hf O Hf Hf Hf O Hf O Hf Hf O O O Hf O Hf Hf O O O O Hf O O O O O O Hf O O Hf O O Hf O O Hf Hf O O O O O O O O O Ta O O O O V O O O V O O O Ta O Ta Ta O O Ta Ta O", "tags": "1000110001011011010110111001100111110001110011100010011110000100000001001121121222111222111222112121122121211221121121122122122221122211211222111111111111111111111111111111", "positions_angstrom": [[1.475, 3.89, 9.533], [8.499, 0.38, 6.532], [6.005, 5.307, 8.124], [9.253, 5.872, 7.067], [5.714, 1.655, 12.167], [6.905, 3.646, 10.114], [2.183, 1.842, 8.313], [8.112, 10.235, 7.975], [0.698, 2.908, 6.393], [6.797, 8.704, 9.097], [9.8, 2.844, 7.24], [6.199, 7.184, 12.686], [1.05, 2.303, 9.344], [5.594, 0.103, 7.506], [2.486, 3.591, 11.833], [7.756, 0.116, 12.586], [1.512, 9.627, 7.982], [5.057, 8.365, 12.769], [10.091, 1.973, 8.576], [8.121, 7.767, 9.402], [4.281, 4.046, 9.796], [7.318, 10.379, 5.52], [6.631, 0.698, 10.052], [2.779, 4.371, 10.431], [5.501, 9.522, 11.705], [7.854, 5.862, 6.235], [1.434, 7.113, 6.218], [8.897, 7.398, 12.491], [2.821, 8.414, 9.932], [1.994, 0.681, 5.952], [9.397, 4.352, 7.606], [9.978, 8.362, 11.677], [4.622, 1.91, 13.348], [1.864, 2.113, 12.155], [9.888, 10.078, 14.832], [3.594, 7.789, 12.344], [5.011, 2.874, 6.317], [5.503, 6.865, 6.017], [4.252, 7.87, 6.025], [9.269, 8.584, 10.225], [0.942, 7.659, 11.607], [1.294, 1.526, 10.73], [9.069, 6.907, 8.331], [4.816, 9.271, 5.309], [7.506, 6.627, 10.406], [2.722, 5.94, 10.699], [7.671, 3.597, 11.521], [2.5, 8.381, 8.373], [2.096, 2.129, 6.708], [8.59, 2.023, 6.51], [2.494, 7.453, 11.202], [5.71, 4.23, 5.736], [5.738, 3.947, 9.001], [7.553, 6.602, 12.023], [5.877, 5.899, 15.442], [6.462, 0.314, 11.642], [8.848, 9.207, 17.268], [1.685, 7.072, 7.838], [0.053, 6.23, 6.099], [9.991, 10.393, 6.226], [1.025, 9.971, 6.452], [7.622, 4.963, 12.343], [6.66, 10.376, 8.688], [6.28, 5.552, 6.524], [3.852, 8.416, 7.492], [5.303, 1.534, 5.435], [3.381, 3.003, 6.283], [5.571, 2.79, 7.862], [1.128, 8.597, 5.623], [3.166, 1.408, 12.82], [5.718, 0.02, 5.883], [2.946, 6.941, 5.532], [8.17, 2.666, 20.83], [7.995, 9.46, 19.142], [6.33, 9.284, 22.871], [6.558, 3.394, 15.998], [1.142, 5.469, 21.079], [6.327, 4.037, 22.872], [9.597, 5.023, 18.937], [8.08, 3.711, 24.683], [8.08, 8.962, 24.684], [4.578, 5.152, 23.166], [2.843, 5.705, 18.917], [0.982, 0.113, 21.087], [1.087, 9.373, 19.321], [9.828, 9.285, 22.868], [1.086, 1.269, 24.631], [8.078, 10.4, 23.158], [7.831, 4.045, 19.419], [2.532, 1.579, 20.604], [9.813, 1.43, 20.572], [9.832, 1.311, 22.677], [4.58, 1.269, 24.63], [2.826, 4.038, 22.873], [6.065, 3.036, 19.384], [6.266, 8.174, 18.758], [4.58, 10.399, 23.159], [8.01, 6.439, 17.26], [1.077, 3.709, 24.691], [8.854, 1.929, 14.711], [9.99, 7.321, 15.801], [6.329, 6.561, 22.681], [2.828, 7.815, 24.262], [8.014, 5.408, 20.993], [2.828, 2.562, 24.258], [4.428, 4.404, 19.065], [9.829, 2.565, 24.259], [4.614, 5.512, 20.967], [2.296, 7.131, 17.36], [1.074, 8.962, 24.685], [1.079, 5.15, 23.165], [10.041, 6.506, 20.434], [2.309, 7.355, 15.3], [2.831, 1.315, 22.671], [7.995, 0.104, 20.981], [2.801, 6.807, 20.608], [4.575, 3.709, 24.686], [6.322, 6.852, 20.52], [4.512, 9.572, 19.254], [9.832, 4.034, 22.872], [8.072, 1.272, 24.628], [0.843, 2.545, 20.199], [1.085, 6.522, 24.635], [1.078, 10.401, 23.158], [3.151, 4.784, 14.733], [2.833, 6.565, 22.678], [2.827, 9.29, 22.876], [9.828, 6.561, 22.681], [8.081, 6.521, 24.636], [6.253, 5.547, 18.902], [6.382, 1.462, 20.587], [6.327, 1.312, 22.672], [4.58, 8.959, 24.684], [6.33, 7.813, 24.263], [2.693, 0.201, 19.152], [8.292, 7.854, 20.298], [9.829, 7.817, 24.26], [6.335, 0.158, 19.068], [2.836, 8.258, 19.007], [6.327, 2.564, 24.256], [8.081, 5.151, 23.163], [4.579, 6.518, 24.64], [4.642, 8.06, 20.709], [3.688, 3.02, 20.173], [0.588, 1.862, 13.118], [4.244, 3.949, 17.108], [1.093, 9.13, 17.121], [4.985, 9.052, 14.216], [1.197, 5.456, 16.622], [10.217, 9.832, 12.294], [8.037, 2.411, 16.344], [1.018, 7.994, 20.8], [4.313, 7.012, 17.198], [4.484, 9.937, 17.18], [7.046, 0.73, 16.322], [1.748, 5.785, 14.886], [0.291, 7.172, 18.54], [0.702, 5.63, 13.699], [8.638, 2.459, 11.921], [10.1, 8.982, 16.169], [8.508, 2.456, 18.194], [6.629, 8.534, 16.067], [9.834, 10.441, 19.169], [5.563, 10.154, 15.731], [4.985, 3.44, 13.699], [6.192, 7.041, 17.015], [9.472, 0.822, 13.277], [4.593, 0.362, 20.955], [4.861, 1.137, 14.74], [4.902, 4.333, 15.403], [9.752, 5.726, 17.119], [9.206, 4.165, 16.318]]}, "structure_after_r2SCAN": {"cell_angstrom": [10.5, 10.5, 30.0], "elements": "O Si O Si O O O O O O Si O Si O O O O Si O Si O O O Si O O Si O O O O Si Si Si O O Si O Si O O O O O O O Si Si Si O Si O Si Si O Si O O O O Si O Si Si O O O O O O Si O O Hf O O O O O O O Hf O O Hf O O Hf Hf Hf Hf O O O O O Hf O O O O O Hf O Hf Hf Hf O Hf O Hf Hf O O O Hf O Hf Hf O O O O Hf O O O O O O Hf O O Hf O O Hf O O Hf Hf O O O O O O O O O Ta O O O O V O O O V O O O Ta O Ta Ta O O Ta Ta O", "tags": "1000110001011011010110111001100111110001110011100010011110000100000001001121121222111222111222112121122121211221121121122122122221122211211222111111111111111111111111111111", "positions_angstrom": [[1.46, 3.883, 9.506], [8.499, 0.38, 6.532], [6.005, 5.307, 8.124], [9.253, 5.872, 7.067], [5.494, 1.502, 12.203], [6.89, 3.689, 10.133], [2.183, 1.842, 8.313], [8.112, 10.235, 7.975], [0.698, 2.908, 6.393], [6.815, 8.717, 9.105], [9.8, 2.844, 7.24], [6.171, 7.24, 12.724], [1.037, 2.3, 9.331], [5.594, 0.103, 7.506], [2.39, 3.553, 11.811], [7.642, 0.094, 12.468], [1.512, 9.627, 7.982], [4.998, 8.391, 12.685], [10.091, 1.973, 8.576], [8.141, 7.783, 9.411], [4.269, 4.056, 9.803], [7.318, 10.379, 5.52], [6.546, 0.745, 10.015], [2.748, 4.352, 10.431], [5.441, 9.427, 11.509], [7.854, 5.862, 6.235], [1.434, 7.113, 6.218], [8.859, 7.488, 12.525], [2.787, 8.392, 9.936], [1.994, 0.681, 5.952], [9.397, 4.352, 7.606], [9.954, 8.425, 11.708], [4.382, 1.875, 13.308], [1.682, 2.11, 12.155], [9.437, 10.009, 14.769], [3.556, 7.738, 12.336], [5.011, 2.874, 6.317], [5.503, 6.865, 6.017], [4.252, 7.87, 6.025], [9.291, 8.602, 10.227], [0.913, 7.7, 11.657], [1.164, 1.519, 10.722], [9.069, 6.907, 8.331], [4.816, 9.271, 5.309], [7.514, 6.668, 10.434], [2.639, 5.918, 10.712], [7.642, 3.69, 11.541], [2.5, 8.381, 8.373], [2.096, 2.129, 6.708], [8.59, 2.023, 6.51], [2.441, 7.438, 11.205], [5.71, 4.23, 5.736], [5.738, 3.947, 9.001], [7.531, 6.68, 12.053], [5.302, 5.848, 15.378], [6.318, 0.275, 11.571], [8.317, 9.1, 17.198], [1.685, 7.072, 7.838], [0.053, 6.23, 6.099], [9.991, 10.393, 6.226], [1.025, 9.971, 6.452], [7.605, 5.039, 12.369], [6.66, 10.376, 8.688], [6.28, 5.552, 6.524], [3.852, 8.416, 7.492], [5.303, 1.534, 5.435], [3.381, 3.003, 6.283], [5.571, 2.79, 7.862], [1.128, 8.597, 5.623], [2.942, 1.332, 12.8], [5.718, 0.02, 5.883], [2.946, 6.941, 5.532], [7.494, 2.825, 20.774], [7.368, 9.579, 18.98], [5.659, 9.451, 22.716], [6.216, 3.369, 15.985], [0.497, 5.611, 20.932], [5.657, 4.204, 22.717], [8.983, 5.058, 18.892], [7.41, 3.878, 24.528], [7.409, 9.129, 24.529], [3.907, 5.318, 23.011], [2.227, 5.776, 18.772], [0.323, 0.26, 20.913], [0.489, 9.532, 19.155], [9.158, 9.452, 22.712], [0.416, 1.436, 24.476], [7.408, 10.567, 23.003], [7.196, 4.152, 19.33], [1.878, 1.709, 20.452], [9.134, 1.599, 20.344], [9.161, 1.477, 22.522], [3.91, 1.436, 24.475], [2.155, 4.205, 22.718], [5.451, 3.142, 19.227], [5.658, 8.244, 18.647], [3.91, 10.566, 23.004], [7.436, 6.257, 17.073], [0.406, 3.876, 24.536], [8.533, 1.856, 14.724], [9.462, 7.245, 15.676], [5.658, 6.728, 22.526], [2.158, 7.982, 24.107], [7.329, 5.556, 20.853], [2.158, 2.729, 24.103], [3.804, 4.485, 18.914], [9.159, 2.731, 24.104], [3.973, 5.642, 20.814], [1.729, 7.164, 17.19], [0.404, 9.129, 24.53], [0.408, 5.316, 23.01], [9.389, 6.619, 20.289], [1.793, 7.261, 15.121], [2.161, 1.482, 22.515], [7.361, 0.252, 20.811], [2.148, 6.911, 20.44], [3.904, 3.876, 24.531], [5.663, 6.979, 20.388], [3.877, 9.673, 19.111], [9.161, 4.201, 22.717], [7.401, 1.439, 24.473], [0.204, 2.68, 20.041], [0.414, 6.688, 24.479], [0.407, 10.568, 23.002], [2.727, 4.64, 14.642], [2.163, 6.732, 22.523], [2.157, 9.456, 22.721], [9.158, 6.728, 22.526], [7.41, 6.688, 24.481], [5.614, 5.663, 18.762], [5.724, 1.578, 20.44], [5.656, 1.478, 22.517], [3.91, 9.126, 24.529], [5.659, 7.98, 24.108], [2.077, 0.325, 18.987], [7.699, 7.987, 20.13], [9.159, 7.984, 24.105], [5.681, 0.249, 18.949], [2.208, 8.342, 18.848], [5.656, 2.731, 24.101], [7.41, 5.318, 23.008], [3.908, 6.685, 24.485], [3.991, 8.19, 20.575], [3.079, 3.128, 20.061], [0.391, 1.926, 13.122], [3.763, 3.872, 17.004], [0.548, 9.118, 16.986], [4.865, 9.276, 14.017], [0.694, 5.424, 16.483], [10.156, 9.901, 12.327], [7.71, 2.409, 16.354], [0.347, 8.121, 20.58], [3.746, 7.031, 17.083], [3.967, 9.968, 17.032], [6.69, 0.685, 16.384], [1.313, 5.643, 14.768], [-0.291, 7.087, 18.34], [0.274, 5.428, 13.583], [8.502, 2.488, 11.973], [9.55, 8.904, 16.073], [8.023, 2.438, 18.279], [6.108, 8.493, 16.027], [9.212, 10.535, 18.986], [5.196, 10.215, 15.707], [4.712, 3.441, 13.545], [5.626, 7.003, 16.957], [9.261, 0.862, 13.245], [3.933, 0.487, 20.814], [4.531, 1.289, 14.81], [4.494, 4.21, 15.311], [9.245, 5.726, 17.06], [8.868, 4.035, 16.336]]}, "run_times": ["melt and quench of 2 cells with the learned potential PET-MAD, 64 runs (172 atoms): 2,149 to 5,078 s each on 4 vCPUs (AMD EPYC, Intel Xeon).", "r²SCAN relaxation, 128 runs (172 atoms): 144 to 738 s each on 16 vCPUs (AMD EPYC, Intel Xeon).", "HSE06 single point, 4 runs (172 atoms): 580 to 1,245 s each on 16 vCPUs (AMD EPYC, Intel Xeon)."]}